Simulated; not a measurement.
{"formula": "Ca4CuIn", "space_group": "C2/c", "property": "relaxed structure and formation energy", "method": {"name": "r²SCAN", "program": "dft", "known_error": "On alloys and other crystals with few anions or none in our tests, it missed measured formation enthalpies by 0.05 eV per atom and volumes by 1.5% on average. Its competing phases and elements may have used any of our builds. Put on one zero, their energies agreed within 0.13 meV per atom in nine of ten, but about one magnetic run in fifty ended in another state."}, "notes": ["A learned potential took the relaxation's first steps, and DFT finished it. No distortion of lower symmetry was looked for, except any that an order of spins or orbitals brings, so the crystal may be unstable against one.", "The hull is built from a list of measured and predicted phases of these elements, in the same method. Most of those were relaxed by a learned potential and then loosely by DFT, which in a few left the potential's cell as it was.", "In our tests the cohesive energies of 22 transition metals missed by 0.4 eV per atom on average, and a compound carries its elements' errors in proportion.", "The states at the Fermi level are averaged over about 0.1 eV.", "A label such as Ca1 counts that element's sites, in the structure's order.", "The formation energy is relative to fcc Ca, fcc Cu and tetragonal In.", "Our list of phases has no other structure of this formula, so none was compared."], "values": {"formation_energy_eV_per_atom": -0.214, "energy_above_hull_meV_per_atom": 82, "cohesive_energy_eV_per_atom": 2.65, "band_gap_eV": 0.0, "states_at_fermi_level_per_eV_per_atom": 0.61, "unenhanced_sommerfeld_coefficient_mJ_per_K2_per_mol_of_atoms": 1.45, "density_g_per_cm3": 3.05, "volume_Å3_per_atom": 30.7, "magnetic_order": "none", "dimensions_of_bonding": 3, "is_polar": false, "nearest_neighbours_Å": {"Ca–Cu": 2.98, "Ca–In": 3.3}, "neighbours": {"Ca1": "2 Cu at 2.98 and 3.00 Å, 2 In at 3.30 and 3.42 Å and 8 Ca at 3.58 to 3.95 Å", "Ca2": "2 Cu at 3.20 and 3.24 Å, 3 In (1 at 3.39, 1 at 3.53 and 1 at 3.58 Å) and 8 Ca at 3.51 to 3.95 Å", "Cu": "8 Ca at 2.98 to 3.24 Å and 2 Cu at 2.98 Å", "In": "10 Ca at 3.30 to 3.58 Å"}, "lowest_mixture_of_other_formulas": [{"formula": "Ca8In3", "space_group": "P-1", "share_of_atoms": 0.611, "formation_energy_eV_per_atom": -0.423, "structure_is_from": "the Materials Project"}, {"formula": "CaCu", "space_group": "P2_1/m", "share_of_atoms": 0.222, "formation_energy_eV_per_atom": -0.108, "structure_is_from": "the Materials Project"}, {"formula": "Ca2Cu", "space_group": "Pnma", "share_of_atoms": 0.167, "formation_energy_eV_per_atom": -0.084, "structure_is_from": "the Materials Project"}], "energy_above_that_mixture_meV_per_atom": 82}, "structure": {"cell": {"a": 9.328, "b": 13.983, "c": 5.965, "beta": 108.77}, "sites": [["Ca", "8f", 0.1167, 0.17, 0.0586], ["Ca", "8f", 0.1989, 0.4255, 0.3545], ["Cu", "4e", 0, 0.0012, 0.25], ["In", "4e", 0, 0.6331, 0.25]], "relaxed_in": "r²SCAN", "before_relaxation": {"source": "a calculated one from the Alexandria database", "space_group": "C2/c", "cell": {"a": 9.321, "b": 14.027, "c": 6.06, "beta": 109.4}, "sites": [["Ca", "8f", 0.1159, 0.1716, 0.0599], ["Ca", "8f", 0.203, 0.425, 0.3529], ["Cu", "4e", 0, 0.0009, 0.25], ["In", "4e", 0, 0.6313, 0.25]]}}, "notes_on_the_results": {"notes": ["No moments survive from a start with parallel spins."]}, "run_times": {"relaxation_and_ground_state": ["The learned potential PET-MAD, first guess at the structure, which DFT may not use (12 atoms): 11 s on 4 vCPUs (AMD EPYC).", "r²SCAN single point, 2 runs (12 atoms): 19 s (96 k-points, light settings) and 55 s (24 k-points, spin-polarised) on 4 vCPUs (AMD EPYC).", "r²SCAN single point, 2 runs (12 atoms): 15 s (96 k-points, spin-polarised, light settings) and 19 s (270 k-points) on 16 vCPUs (AMD EPYC).", "r²SCAN relaxation (12 atoms, 105 k-points, 5 steps): 20 s on 16 vCPUs (AMD EPYC).", "r²SCAN single point with band energies (12 atoms, 147 k-points, bands at 188 k-points): 31 s on 16 vCPUs (AMD EPYC).", "Together these used 28 vCPU-minutes."]}}